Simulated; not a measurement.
{"formula": "CsCaCo2Cl8", "space_group": "P-1", "property": "effective masses", "method": {"name": "r²SCAN+U+rVV10 without spin–orbit coupling or phonons, as the bare bands' conductivity masses, averaged over each edge's carriers at 300 K", "program": "The DFT code and BoltzTraP2 26.3.1"}, "notes": ["A carrier's mass is the harmonic mean over directions.", "The distance to the next band is the least at one k-point, among the states within 0.1 eV of the edge.", "The moments are held in their order, which a real crystal may have lost at 300 K. Another order, even of nearly the same energy, can halve or double a heavy mass.", "Values are capped at 50 mₑ. A heavier mass is only rough, and the interpolation's noise can make it far too light.", "These masses can depend strongly on the U, and with the same U two codes differed by a quarter in one of our tests. Real carriers in such a crystal may hop as small polarons, which are left out.", "The remaining notes are on the crystal's structure and ground state.", "In our tests on five chlorides and bromides, the gap in r²SCAN with a U was up to 1.5 eV too narrow.", "r²SCAN+U+rVV10 can choose the wrong magnetic order, or give one to a crystal that really has none."], "caution": "Some of these results are doubtful; see the notes after them.", "structure": {"cell": {"a": 6.421, "b": 6.432, "c": 9.782, "alpha": 71.58, "beta": 71.65, "gamma": 60.12}, "sites": [["Cs", "1a", 0, 0, 0], ["Ca", "1h", 0.5, 0.5, 0.5], ["Co", "2i", 0.2449, 0.253, 0.2486], ["Cl", "2i", 0.102, 0.4363, 0.6711], ["Cl", "2i", 0.2094, 0.9033, 0.3267], ["Cl", "2i", 0.3088, 0.3448, 0.0071], ["Cl", "2i", 0.4362, 0.791, 0.6768]], "relaxed_in": "r²SCAN+U+rVV10 (U = 2.3 eV on Co)", "starting_structure": "a calculated one from the Alexandria database"}, "values": {"electron_mass_mₑ": 26, "electron_masses_by_direction_mₑ": {"at 2° from [1−11]": 11, "at 23° from [11−1]": 42, "at 29° from [1−1−1]": "over 50"}, "electron_density_of_states_mass_mₑ": 14, "effective_density_of_conduction_states_at_300_K_per_cm3": 1.3e+21, "distance_to_the_next_conduction_band_of_its_spin_eV": 2.56, "hole_mass_mₑ": 8.4, "hole_masses_by_direction_mₑ": {"at 7° from [1−11]": 3.2, "at 25° from a": 28, "at 28° from [1−1−1]": "over 50"}, "hole_density_of_states_mass_mₑ": 8.7, "effective_density_of_valence_states_at_300_K_per_cm3": 6.4e+20, "distance_to_the_next_valence_band_of_its_spin_eV": 0.18}, "ground_state": {"method": "r²SCAN+U+rVV10", "program": "dft", "energy_above_hull_meV_per_atom": 78, "magnetic_order": "antiferromagnetic", "kind_of_order_is_decided_in_this_method": false}, "notes_on_the_results": {"notes": ["Electrons: 11.3 mₑ at 2° from [1−11], 41.5 at 23° from [11−1] and 190 at 29° from [1−1−1], with a harmonic mean of 25.5. Their density-of-states mass, with all bands and valleys, is 13.6 mₑ. At the edge's own wavevector, the next band of its spin lies 2.64 eV higher. Among the states within 0.1 eV of the edge, that vertical distance falls to about 2.56 eV.", "Holes: 3.19 mₑ at 7° from [1−11], 27.9 at 25° from a and 130 at 28° from [1−1−1], with a harmonic mean of 8.39. Their density-of-states mass, with all bands and valleys, is 8.67 mₑ. At the edge's own wavevector, the next band of its spin lies 0.24 eV lower. Among the states within 0.1 eV of the edge, that vertical distance falls to about 0.18 eV.", "The gap of these bands, 0.12 eV, is well under HSE06's, 0.27, but HSE06 can overstate the gaps of such compounds, so either may be the nearer.", "The real crystal may be a metal, without these band edges.", "The magnetic cell is twice as large as the crystal's primitive cell. That folds the bands, so the next band can be the same one, brought from another wavevector.", "The remaining notes are on the crystal's structure and ground state.", "The crystal's relaxation began in space group R-3 with 12 atoms in the primitive cell, and didn't keep that symmetry.", "The magnetic order is undecided, since the lowest states are too close to rank with confidence."], "on_the_method": {"known_error": "We have no test on magnets or on bands as narrow as its electrons' and holes', whose masses depend strongly on the functional and the U, and whose real carriers often hop as small polarons."}}, "run_times": {"this_property": ["r²SCAN+U+rVV10 single point with band energies, 6 runs (24 atoms, 160 k-points, spin-polarised): from 36 s (bands at 20 k-points) to 5.5 min (bands at 320 k-points) on 16 vCPUs, summing to 18 min.", "BoltzTraP2, band interpolation and Boltzmann transport (24 atoms, 10 bands, 323 irreducible k-points): 4 s on 4 vCPUs (AMD EPYC).", "Together these used 4.9 vCPU-hours."]}}